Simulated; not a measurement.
{"formula": "BaAg2HfS4", "space_group": "I222", "property": "infrared spectrum", "method": {"name": "r²SCAN+rVV10, from the harmonic vibrations at Γ and the Born charges, with the response to a field in r²SCAN", "program": "dft", "known_error": "In our tests of r²SCAN on 200 measured infrared and Raman lines of 41 crystals, half of the frequencies were within 1.6% and nine in ten within 7%, soft ones worst, but no intensity was compared with a measurement."}, "notes": ["By symmetry, the optical modes are 4A, seen in Raman spectra alone; and 5B1 + 6B2 + 6B3, seen in both Raman and infrared spectra.", "Only a few kinds of bond are examined in naming a mode's motion, so it may also stretch others.", "The lines are at their harmonic, transverse frequencies. Stability away from Γ wasn't calculated. Intensities are areas, averaged over directions and for a mole of the formula as it's written. A relative one has the largest as 100, and is null where symmetry forbids the line. Brackets give the direction of the field that is absorbed. Only the main shares of the kinetic energy are given.", "The values leave out spin–orbit coupling.", "The remaining notes are on the crystal's structure and ground state.", "r²SCAN+rVV10 puts Cu's and Ag's filled d levels too high, so such a compound's gap is typically 0.6 to 1.1 eV too narrow, and can close."], "caution": "Some of these results are doubtful; see the notes after them.", "values": {"infrared_active_lines": 17, "strongest_line_cm-1": 340, "its_intensity_km_per_mol": 424, "total_intensity_km_per_mol": 2219, "highest_polar_longitudinal_frequency_cm-1": 377, "lines": [{"frequency_cm-1": 45, "symmetry": "B3 (∥ a)", "relative_intensity": 0, "raman_active": true, "kinetic_energy": "Ag 62%, Ba 30%"}, {"frequency_cm-1": 46, "symmetry": "B1 (∥ c)", "relative_intensity": 2, "raman_active": true, "kinetic_energy": "Ag 67%"}, {"frequency_cm-1": 55, "symmetry": "B2 (∥ b)", "relative_intensity": 9, "raman_active": true, "kinetic_energy": "Ag 78%"}, {"frequency_cm-1": 57, "symmetry": "B3 (∥ a)", "relative_intensity": 6, "raman_active": true, "kinetic_energy": "Ag 39%, Ba 34%"}, {"frequency_cm-1": 70, "symmetry": "B2 (∥ b)", "relative_intensity": 11, "raman_active": true, "kinetic_energy": "Ba 64%"}, {"frequency_cm-1": 86, "symmetry": "A", "relative_intensity": null, "raman_active": true, "kinetic_energy": "Ag 100%"}, {"frequency_cm-1": 87, "symmetry": "B2 (∥ b)", "relative_intensity": 0, "raman_active": true, "kinetic_energy": "Ag 55%, Hf 28%, S 16%"}, {"frequency_cm-1": 99, "symmetry": "B3 (∥ a)", "relative_intensity": 0, "raman_active": true, "kinetic_energy": "Hf 42%, Ag 41%"}, {"frequency_cm-1": 104, "symmetry": "B1 (∥ c)", "relative_intensity": 17, "raman_active": true, "kinetic_energy": "Ba 62%, Hf 30%"}, {"frequency_cm-1": 139, "symmetry": "B3 (∥ a)", "relative_intensity": 18, "raman_active": true, "kinetic_energy": "S 87%"}, {"frequency_cm-1": 148, "symmetry": "B2 (∥ b)", "relative_intensity": 16, "raman_active": true, "kinetic_energy": "S 88%"}, {"frequency_cm-1": 155, "symmetry": "A", "relative_intensity": null, "raman_active": true, "kinetic_energy": "S 100%"}, {"frequency_cm-1": 171, "symmetry": "B1 (∥ c)", "relative_intensity": 49, "raman_active": true, "kinetic_energy": "S 81%"}, {"frequency_cm-1": 221, "symmetry": "A", "relative_intensity": null, "raman_active": true, "kinetic_energy": "S 100%", "motion": "stretches Ag–S"}, {"frequency_cm-1": 255, "symmetry": "B1 (∥ c)", "relative_intensity": 5, "raman_active": true, "kinetic_energy": "S 100%", "motion": "stretches Ag–S"}, {"frequency_cm-1": 272, "symmetry": "B3 (∥ a)", "relative_intensity": 50, "raman_active": true, "kinetic_energy": "S 74%, Ag 24%", "motion": "stretches Ag–S"}, {"frequency_cm-1": 275, "symmetry": "B2 (∥ b)", "relative_intensity": 45, "raman_active": true, "kinetic_energy": "S 73%, Ag 22%", "motion": "stretches Ag–S"}, {"frequency_cm-1": 340, "symmetry": "B1 (∥ c)", "relative_intensity": 100, "raman_active": true, "kinetic_energy": "S 83%, Hf 17%", "motion": "stretches Hf–S"}, {"frequency_cm-1": 346, "symmetry": "B2 (∥ b)", "relative_intensity": 97, "raman_active": true, "kinetic_energy": "S 82%, Hf 17%", "motion": "stretches Hf–S"}, {"frequency_cm-1": 349, "symmetry": "B3 (∥ a)", "relative_intensity": 100, "raman_active": true, "kinetic_energy": "S 86%", "motion": "stretches Hf–S"}, {"frequency_cm-1": 366, "symmetry": "A", "relative_intensity": null, "raman_active": true, "kinetic_energy": "S 100%", "motion": "stretches Hf–S"}]}, "structure": {"cell": {"a": 6.613, "b": 7.233, "c": 8.242}, "sites": [["Ag", "4i", 0, 0, 0.3249], ["Ba", "2b", 0.5, 0, 0], ["Hf", "2d", 0, 0.5, 0], ["S", "8k", 0.1981, 0.3025, 0.8292]], "relaxed_in": "r²SCAN+rVV10", "starting_structure": "a calculated one from the Alexandria database"}, "ground_state": {"method": "r²SCAN+rVV10", "program": "dft", "energy_above_hull_meV_per_atom": 72, "magnetic_order": "none"}, "notes_on_the_results": {"notes": ["The second strongest line, at 349 cm⁻¹, is 100% as strong as the strongest, so a small error could make them change places.", "The Born charges, as means over directions and each element's atoms, are 0.96 for Ag, 2.80 for Ba, 3.48 for Hf and −2.05 for S. A line's dipole needn't follow from the mean Born charges, since their principal values run from 0.64 to 1.26 for Ag and from −3.23 to −1.27 for S."]}, "run_times": {"this_property": ["r²SCAN+rVV10 finite-difference Γ-point phonons with their ground state (8 atoms, 96 k-points): 65 s on 16 vCPUs (Intel Xeon).", "r²SCAN DFPT permittivity and Born charges with their ground state (8 atoms, 96 k-points, further k-points of its own for the field's response): 30 s on 16 vCPUs (Intel Xeon).", "Together these used 25 vCPU-minutes."]}}